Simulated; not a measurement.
{"formula": "Ce2AmO6", "space_group": "P-3m1", "property": "band gap", "method": {"name": "HSE06, without phonons or spin–orbit coupling", "program": "our DFT code", "known_error": "We have no test on such magnets, and in our tests on four magnetic dioxides of actinides HSE06 missed the measured gap by 0.3 eV on average."}, "notes": ["The least direct gap is taken within one spin.", "With americium this gap may depend on the code: in our one test, of its diiodide, VASP's was 0.4 eV narrower than our DFT code's.", "HSE06's band edges were sought on its k-mesh, at points where the ground state's bands lie at or near their edges, and where its own levels pointed to a narrower gap. So a place that symmetry doesn't fix is usually taken from those bands, and is only rough.", "HSE06 with spin–orbit coupling isn't set up here for magnets.", "Spin–orbit coupling, which is left out, splits a partly filled f shell, and may change this gap markedly.", "Coordinates of k are in the reciprocal axes of the conventional cell.", "The remaining notes are on the crystal's structure and ground state.", "Nearly all the compounds of Am from which the hull is built are copies of like elements' compounds, so a missing competing phase is likelier than usual.", "r²SCAN leaves the 4f electron of trivalent Ce at the Fermi level, which can make an insulator a metal. A partly filled 4f shell has several states in r²SCAN, and a calculation can end in one that is up to 0.1 eV per atom above the lowest.", "A partly filled 5f shell has several states in r²SCAN, and a calculation can end in one that is up to 0.1 eV per atom above the lowest, with another gap and another ranking of the magnetic orders. In our tests against measurement, r²SCAN bound trivalent americium too weakly, by about 0.8 eV for each Am atom, and tetravalent by 0.4. So it can make americium divalent where it really isn't.", "The ground state's moments on americium are the spins alone, without the orbital moments that spin–orbit coupling brings. In trivalent americium, the usual kind, the orbital moment cancels the spin, so americium may really have no moment.", "r²SCAN can give a metal moments that are too large, or that the real one lacks, and can choose the wrong order."], "caution": "Some of these results are doubtful; see the notes after them.", "structure": {"cell": {"a": 3.807, "c": 9.512}, "sites": [["Ce", "2d", "1/3", "2/3", 0.3332], ["Am", "1a", 0, 0, 0], ["O", "2c", 0, 0, 0.2489], ["O", "2d", "1/3", "2/3", 0.0802], ["O", "2d", "1/3", "2/3", 0.5831]], "relaxed_in": "r²SCAN", "starting_structure": "a guess, made by putting other elements into another crystal's structure, with its cell estimated from like compounds, by learned potentials and a fit to DFT's volumes"}, "values": {"band_gap_eV": 1.6, "gap_type": "indirect", "valence_top_at": "Γ", "conduction_bottom_at": "H", "least_direct_gap_eV": 1.66, "least_direct_gap_at": "near k = (0, 0, 0.49)", "band_gap_with_spin_orbit_eV": null}, "ground_state": {"method": "r²SCAN", "program": "our DFT code", "energy_above_hull_meV_per_atom": 11, "band_gap_eV": 0.0, "band_gap_with_spin_orbit_eV": 0.0, "magnetic_order": "ferromagnetic", "kind_of_order_is_decided_in_this_method": false}, "notes_on_the_results": {"notes": ["Both edges belong to the majority spin.", "HSE06's state is the lower of two that were found with the d or f orbitals filled differently, by 32 meV per atom.", "The structure was relaxed as a metal's, since r²SCAN leaves it no gap.", "The remaining notes are on the crystal's structure and ground state.", "The magnetic order is undecided, since the lowest states are too close to rank with confidence.", "r²SCAN puts the filled 5f levels of americium too high and the empty ones too low, which can close a gap, and then makes its magnetic order unreliable. Such salts are usually insulators, so the real crystal may well have a gap."]}, "run_times": {"this_property": ["Our DFT code, HSE06 single point with band energies, 2 runs (9 atoms, 144 k-points, bands at 4 k-points, spin-polarised): 71 s to 2.6 min each on 16 vCPUs.", "Our DFT code, PBEsol+U single point, 2 runs (9 atoms, 36 k-points, spin-polarised): 4 to 7 s each on 4 vCPUs.", "Our DFT code, PBEsol+U search for the lowest filling of the orbitals (9 atoms, 36 k-points, spin-polarised, light settings): 36 s on 4 vCPUs (Intel Xeon).", "Together these used 63 vCPU-minutes."]}}